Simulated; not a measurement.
{"formula": "Ba6UO8", "space_group": "Fm-3m", "property": "relaxed structure and formation energy", "method": {"name": "r²SCAN+U (U = 1 eV on uranium)", "program": "dft", "known_error": "On oxides and halides of Ce and uranium in our tests, it missed measured formation enthalpies by 0.04 eV per atom on average."}, "notes": ["A learned potential took the relaxation's first steps, and DFT finished it. No distortion of lower symmetry was looked for, except any that an order of spins or orbitals brings, so the crystal may be unstable against one.", "The values with spin–orbit coupling rest on a further run, with no atom moved and the spins started along c. All the others leave it out.", "The hull is built from a list of measured and predicted phases of these elements, in the same method. Most of those were relaxed by a learned potential and then loosely by DFT, which in a few left the potential's cell as it was.", "The energies of the metals with a U, and of O₂, F₂ and Cl₂, each have a shift that is fitted to measured formation enthalpies.", "The states at the Fermi level are averaged over about 0.1 eV.", "A label such as O1 counts that element's sites, in the structure's order.", "The formation energy is relative to bcc Ba, uranium's fitted energy and O₂'s fitted energy.", "Our list of phases has no other structure of this formula, so none was compared.", "The moments on uranium are the spins alone, without the orbital moment, which opposes the spin and is usually as large or larger. The real moments on uranium, and their order, may be quite different, or they may vanish.", "Uranium has no stable isotope, so this crystal is radioactive.", "The formation energy isn't corrected for spin–orbit coupling.", "r²SCAN+U can choose the wrong magnetic order, or give one to a crystal that really has none."], "caution": "Some of these results are doubtful; see the notes after them.", "structure": {"cell": {"a": 10.952}, "sites": [["Ba", "24d", 0, 0.25, 0.25], ["U", "4a", 0, 0, 0], ["O", "8c", 0.25, 0.25, 0.25], ["O", "24e", 0.1986, 0, 0]], "relaxed_in": "r²SCAN+U (U = 1 eV on uranium)", "before_relaxation": {"source": "a guess, made by putting other elements into another crystal's structure, and relaxing or resizing it with learned potentials", "space_group": "Fm-3m", "cell": {"a": 10.926}, "sites": [["Ba", "24d", 0, 0.25, 0.25], ["U", "4a", 0, 0, 0], ["O", "8c", 0.25, 0.25, 0.25], ["O", "24e", 0.2002, 0, 0]]}}, "values": {"formation_energy_eV_per_atom": -3.029, "energy_above_hull_meV_per_atom": 17, "band_gap_eV": 0.0, "states_at_fermi_level_per_eV_per_atom": 0.15, "unenhanced_sommerfeld_coefficient_mJ_per_K2_per_mol_of_atoms": 0.34, "density_g_per_cm3": 6.02, "volume_Å3_per_atom": 21.9, "magnetic_order": "ferromagnetic", "kind_of_order_is_decided_in_this_method": true, "net_moment_μB_per_formula_unit": 1.97, "band_gap_with_spin_orbit_eV": 0.0, "states_at_fermi_level_with_spin_orbit_per_eV_per_atom": 0.15, "dimensions_of_bonding": 3, "is_polar": false, "nearest_neighbours_Å": {"U–O": 2.18, "Ba–O": 2.74}, "neighbours": {"Ba": "6 O (2 at 2.74 and 4 at 2.80 Å) [BaO₆ octahedron, angles 67 to 113°]", "U": "6 O at 2.18 Å [UO₆ octahedron]", "O1": "6 Ba at 2.74 Å", "O2": "1 U at 2.18 Å and 4 Ba at 2.80 Å"}, "shortest_distances_of_other_pairs_Å": {"Ba–Ba": 3.87, "Ba–U": 3.87}, "lowest_mixture_of_other_formulas": [{"formula": "BaO", "space_group": "Fm-3m", "share_of_atoms": 0.533, "formation_energy_eV_per_atom": -2.833, "structure_is_from": "the Materials Project"}, {"formula": "Ba2UO4", "space_group": "Pbam", "share_of_atoms": 0.467, "formation_energy_eV_per_atom": -3.29, "structure_is_from": "Alexandria"}], "energy_above_that_mixture_meV_per_atom": 17}, "notes_on_the_results": {"notes": ["Through its 6 O, Ba shares edges with 8 Ba and 2 U, and corners with 6 Ba (Ba–O–Ba 157 to 180°). Through its 6 O, U shares edges with 12 Ba.", "The relaxed crystal is itself among the listed phases, one built by analogy with a form of Sr₆UO₈.", "Occupations of the f shells' natural orbitals, out of 1 for each spin, with U = 1 eV on uranium: U, majority 0.98, 0.28 × 3, 0.08 × 3 and minority 0.16 × 3, 0.07 × 3, 0.00. These 5f orbitals are found without spin–orbit coupling, which would mix them, so the real states are combinations of them.", "The electrons with a U may settle in several states, and this is the lowest that a search found in this cell.", "It has no gap, as the valence and conduction bands overlap, by at least 0.30 eV.", "With spin–orbit coupling it has no gap, as the valence and conduction bands, of both spins together, overlap by at least 0.22 eV. Without it there is none, as they overlap by at least 0.26 eV. The two overlaps come from different k-points, so a change in them needn't all be the coupling's.", "The crystal comes out as a metal with its U, which suits insulators: a U favours moments, and an order of charges or orbitals that would open a gap can be missed."]}, "run_times": {"relaxation_and_ground_state": ["The learned potential PET-OMat, first guess at the structure, which DFT may not use (15 atoms): 7 s on 4 vCPUs (Intel Xeon).", "r²SCAN+U single point, 14 runs (15 atoms): from 9 s (4×4×4 k-mesh, spin-polarised, light settings) to 48 s (256 k-points, spin-polarised, light settings) on 4 vCPUs, summing to 5.3 min.", "r²SCAN+U single point, 6 runs (spin-polarised): from 15 s (15 atoms, 432 k-points) to 2.6 min (60 atoms, 64 k-points, light settings) on 16 vCPUs, summing to 6.0 min.", "r²SCAN+U search for the lowest filling of the orbitals, 2 runs (15 atoms, 2×2×2 k-mesh, spin-polarised, light settings): 11 to 94 s each on 4 vCPUs (Intel Xeon).", "r²SCAN+U relaxation, 2 runs (spin-polarised): 40 s (15 atoms, 5×5×5 k-mesh, 5 steps) and 2.5 min (30 atoms, 64 k-points, 4 steps) on 16 vCPUs (Intel Xeon).", "r²SCAN+U single point with band energies, 3 runs (15 atoms, 432 k-points, spin-polarised): from 14 s (bands at 12 k-points) to 37 s (bands at 96 k-points) on 16 vCPUs (AMD EPYC), summing to 80 s.", "r²SCAN+U single point with density of states (15 atoms, 4×4×4 k-mesh, 8×8×8 k-mesh for the density of states, spin-polarised): 10 s on 16 vCPUs (AMD EPYC).", "r²SCAN+U+SOC single point with density of states (15 atoms, 4×4×4 k-mesh, 8×8×8 k-mesh for the density of states): 1.8 min on 16 vCPUs (AMD EPYC).", "r²SCAN+U+SOC single point with band energies (15 atoms, 4×4×4 k-mesh, bands at 13 k-points): 3.4 min on 16 vCPUs (Intel Xeon).", "Together these used 4.7 vCPU-hours."]}}